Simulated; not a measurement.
{"formula": "ZnO", "space_group": "P6_3mc", "property": "spin–orbit splittings at the band edges", "method": {"name": "r²SCAN with spin–orbit coupling", "program": "dft", "known_error": "In our tests on 11 semiconductors with no atom heavier than tellurium, r²SCAN's split-off energies were typically 5% under the measured ones (in Carrier and Wei, arXiv:cond-mat/0403409), while its gaps are usually too narrow, and its spin splittings have had only one test against measurement (Sakano et al., arXiv:1205.3005)."}, "notes": ["The bands, and so the gap, were made self-consistent with spin–orbit coupling, with no atom moved.", "The remaining notes are on the crystal's structure and ground state.", "A crystal with this formula and space group has been made, but this one began from another, predicted structure, and needn't have the same arrangement of atoms.", "The gap of an oxide of Zn, Cd, In or tetravalent Sn in r²SCAN is often half the real one."], "structure": {"cell": {"a": 3.226, "c": 10.473}, "sites": [["Zn", "2a", 0, 0, 0], ["Zn", "2b", "1/3", "2/3", 0.2502], ["O", "2a", 0, 0, 0.1887], ["O", "2b", "1/3", "2/3", 0.4385]], "relaxed_in": "r²SCAN", "starting_structure": "a calculated one from the Open Quantum Materials Database"}, "values": {"r²SCAN_gap_without_the_coupling_eV": 1.18, "r²SCAN_gap_with_the_coupling_eV": 1.16, "valence_top_at": "Γ", "conduction_bottom_at": "Γ", "valence_spin_splitting_meV": 0, "valence_spin_splitting_coefficient_α_eV_Å": "under 0.05", "conduction_spin_splitting_meV": 0, "conduction_spin_splitting_coefficient_α_eV_Å": "under 0.05"}, "measured": ["Measured on ZnO (phase not stated): band gap 3.2 eV (near room temperature).", "Measured on ZnO (hexagonal): band gap 3.3 eV (4 K, direct).", "Measured on ZnO (phase not stated): band gap 3.4 eV (intrinsic, undoped)."], "ground_state": {"method": "r²SCAN", "program": "dft", "energy_above_hull_meV_per_atom": 0, "magnetic_order": "none"}, "notes_on_the_results": {"notes": ["Without the coupling, the valence edge at Γ has three levels within 44 meV. With it, the second pair of levels there lies 35 meV lower than the first, and the third 70 meV lower. The closest fit to one threefold level has a split-off energy of 42 meV, with the reverse of the coupling's sign in p orbitals. That doesn't count as a value, since unrelated levels can fit so small an energy by chance.", "Without the coupling, the conduction edge isn't a threefold level that lies clear of the other bands, so it gets no split-off energy.", "Spins at the valence edge: the band's two branches lie within 1 meV of each other. Near Γ they have no splitting that is linear in k, or one with a coefficient under 0.05 eV Å.", "Spins at the conduction edge: the band's two branches lie within 1 meV of each other. Near Γ they have no splitting that is linear in k, or one with a coefficient under 0.05 eV Å."]}, "run_times": {"this_property": ["r²SCAN+SOC single point with band energies (8 atoms, 147 k-points, with a search for the band edges over many further k-points): 8 s on 16 vCPUs (AMD EPYC)."]}}